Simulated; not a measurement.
{"formula": "TiMnAl", "space_group": "Amm2", "property": "plasma frequency and Fermi velocity", "method": {"name": "r²SCAN", "program": "The DFT code and BoltzTraP2 26.3.1", "known_error": "In our tests on 28 metals, its plasma frequencies missed the measured ones by 13% in the median and were mostly too high, most of all in the magnets Fe and FeSn, at 1.7 and 2.6 times the measured."}, "notes": ["BoltzTraP2 interpolated the bands from 902 irreducible k-points. The sums over the Fermi surface are at 300 K, without spin–orbit coupling, averaged over magnetic domains. The plasma frequency is Drude's, unscreened. All electrons are taken to have one mean free path λ, which isn't calculated. Correlations that make electrons heavier are left out.", "These are the figures of the magnetic order that is given, and can change much with that order.", "The remaining notes are on the crystal's structure and ground state.", "r²SCAN can give a metal moments that are too large, or that the real one lacks, and can choose the wrong order.", "r²SCAN's large moments on Mn made several metals' volumes over 5% too large in our tests."], "caution": "The crystal's structure or ground state is in some doubt; see the notes after the results.", "values": {"plasma_frequency_eV": 2.07, "rms_fermi_velocity_1e5_m_per_s": 1.91, "resistivity_times_mean_free_path_1e-16_ohm_m2": 23.5, "lowest_plasma_frequency_eV": 1.94, "highest_plasma_frequency_eV": 2.18, "resistivity_times_mean_free_path_along_best_axis_1e-16_ohm_m2": 21.0, "resistivity_times_mean_free_path_along_worst_axis_1e-16_ohm_m2": 26.6, "spin_polarisation_of_current_percent": 31}, "structure": {"cell": {"a": 8.218, "b": 5.045, "c": 8.785}, "sites": [["Ti", "4c", 0.1797, 0, 0], ["Ti", "4c", 0.3098, 0, 0.3364], ["Mn", "2a", 0, 0, 0.4971], ["Mn", "2b", 0.5, 0, 0.8383], ["Mn", "4d", 0, 0.2356, 0.2546], ["Al", "4c", 0.2435, 0, 0.6739], ["Al", "4e", 0.5, 0.244, 0.0824]], "relaxed_in": "r²SCAN", "starting_structure": "a calculated one from the Materials Project"}, "ground_state": {"method": "r²SCAN", "program": "dft", "energy_above_hull_meV_per_atom": 56, "magnetic_order": "ferrimagnetic", "kind_of_order_is_decided_in_this_method": false}, "notes_on_the_results": {"notes": ["The plasma frequency is 2.18 eV along a, 2.09 along c and 1.94 along b, with a root mean square of 2.07.", "The resistivity times λ is 21.0 × 10⁻¹⁶ Ω m² along a, 23.7 along c and 26.6 along b, with a harmonic mean of 23.5.", "The mean plasma frequency is 1.68 eV for the majority spin and 1.22 eV for the minority spin, which add in squares. In these sums the two spins have 0.36 and 0.33 states per eV and atom, with root-mean-square velocities of 2.13 and 1.62 × 10⁵ m/s. With one relaxation time, the current's spin polarisation is 31%, in favour of the majority spin.", "The remaining notes are on the crystal's structure and ground state.", "The magnetic order is undecided, since the lowest states are too close to rank with confidence.", "In its magnetic order, a distortion strains the crystal by up to 1.0% and shifts atoms by up to 0.03 Å, which is averaged out in the structure that is given."]}, "run_times": {"this_property": ["r²SCAN single point with band energies, 6 runs (12 atoms, 480 k-points, spin-polarised): from 67 s (bands at 451 k-points) to 1.8 min (bands at 320 k-points) on 16 vCPUs, summing to 8.6 min.", "BoltzTraP2, band interpolation and Boltzmann transport, 3 runs (12 atoms, 14 bands): from 5 s (138 irreducible k-points) to 7 s (902 irreducible k-points) on 4 vCPUs (AMD EPYC), summing to 18 s.", "Together these used 2.3 vCPU-hours."]}}